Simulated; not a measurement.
{"formula": "SiSeS", "space_group": "P2_1/c", "property": "point defect", "of": {"defect": "interstitial H"}, "method": {"name": "r²SCAN+rVV10 supercell at one k-point, searched from several starting structures in PBEsol, corrected for its size, and set against HSE06's band edges", "program": "VASP 6.6.1, with our DFT code for the band edges and the permittivity, and pydefect 0.10.1 for the correction", "known_error": "Hydrogen's levels were 0.07 eV from measured ones on average in eight semiconductors, though in wide gaps it came out deep where a shallow state is also seen; formation energies were 0.5 eV off for Schottky and Frenkel pairs, nearly all in halides, and a like calculation of neutral oxygen vacancies was 0.8 eV off."}, "notes": ["Charges from +1 to −1 were calculated, in a supercell of 48 atoms whose images lie 10.8 Å apart. There, at one mean-value k-point, away from Γ, VASP relaxed eleven defect structures with PBEsol, and then, with r²SCAN+rVV10, the best at each charge that the defect held. A relaxation stops, often at its first step in the second functional, once it is predicted to gain under 4 meV more in the first or 8 meV in the second, and that gain is counted. One that runs out of steps may have up to 50 meV left. The size correction (after Kumagai and Oba) uses a static permittivity of 4.3 to 7.4 by axis.", "H₂ is taken as no richer than at 1000 K and 1 bar, and all else is at 0 K. Steam and hydrogen's other gaseous compounds are counted only as solids at 0 K, so in a crystal that hydrogen reduces easily the true formation energy is higher.", "Only its likeliest places were calculated, so a lower one may have been missed. Only the nearest neighbours are listed, so longer bonds may be left out. HSE06 often makes so wide a gap too narrow, by a few tenths of an eV or, in the widest, by over 2 eV, so levels may lie further from one edge or both than is given, and one just inside the true gap may be missed. The edges' error also passes into the formation energies of charged states, and of those with a shallow or localised carrier.", "The remaining notes are on the crystal's structure and ground state.", "The gap in r²SCAN+rVV10 is typically 20 to 30% too narrow, by our tests."], "values": {"host_band_gap_eV": 3.69, "stable_charges": [1, -1], "transition_levels": [{"charges": "+1/-1", "above_valence_band_eV": 1.95, "below_conduction_band_eV": 1.75}], "formation_energy_with_fermi_level_at_valence_band_top_eV": {"+1": 0.04, "0": 2.52, "-1": 3.94}, "formation_energy_with_fermi_level_in_mid_gap_eV": 1.89, "growth_for_these_energies": {"favours_the_defect": "most", "chemical_potentials_from_elements_at_0_K_eV": {"H": -0.71}, "in_equilibrium_with": ["H₂ gas at 1000 K and 1 bar"]}}, "structure": {"cell": {"a": 6.657, "b": 7.685, "c": 6.173, "beta": 108.12}, "sites": [["Si", "4e", 0.1267, 0.1316, 0.1242], ["Se", "4e", 0.2684, 0.129, 0.5122], ["S", "4e", 0.2099, 0.6148, 0.5143]], "relaxed_in": "r²SCAN+rVV10", "starting_structure": "a calculated one, made by putting other elements into a structure from the Materials Project or the Crystallography Open Database and relaxing it with the learned potential PET-OMat"}, "ground_state": {"method": "r²SCAN+rVV10", "program": "our DFT code", "energy_above_hull_meV_per_atom": 5, "magnetic_order": "none"}, "notes_on_the_results": {"notes": ["Aligned by the mean electrostatic potential, HSE06's valence-band top lies 0.37 eV below r²SCAN+rVV10's, and its conduction-band bottom 0.25 eV above r²SCAN+rVV10's, whose gap is 3.07 eV with the supercell's settings. Unless it is said below, a deep level stays put while those edges move, so its depth changes by that edge's shift.", "The level (+1/−1) takes more than one electron at once (negative U), and there the charge 0 lies 0.53 eV higher.", "At a charge of +1, it has 1 S at 1.40 Å. At a charge of −1, it has 1 Si at 1.49 Å."]}, "run_times": {"this_property": ["Our DFT code, r²SCAN single point, 2 runs (12 atoms): 4 s (36 k-points) and 11 s (144 k-points) on 4 vCPUs (AMD EPYC).", "Our DFT code, r²SCAN single point with band energies (12 atoms, 36 k-points, bands at 99 k-points): 10 s on 16 vCPUs (Intel Xeon).", "Our DFT code, r²SCAN single point with band energies, 3 runs (12 atoms): from 9 s (36 k-points, bands at 15 k-points) to 19 s (72 k-points, bands at 4 k-points) on 4 vCPUs, summing to 43 s.", "Our DFT code, HSE06 single point with band energies (12 atoms, 20 k-points, bands at 3 k-points): 81 s on 16 vCPUs (AMD EPYC).", "Our DFT code, r²SCAN DFPT Γ-point phonons, permittivity and Born charges with their ground state (12 atoms, 36 k-points, further k-points of its own for the field's response): 29 s on 16 vCPUs (AMD EPYC).", "pydefect, finite-size charge corrections, 11 runs: 2 to 3 s each on 4 vCPUs (AMD EPYC), summing to 25 s.", "Its runs, timed or not, include those on the perfect crystal, and any on an element, but not those behind its hull of competing phases."]}}